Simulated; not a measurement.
{"material": "amorphous SiO₂/largely crystalline HfO₂ with an oxide layer of 75% Sr and 25% Al", "family": "dipole layers between amorphous silica and largely crystalline hafnia", "design": {"dopant": "Al", "codopant": "Sr", "share": 75}, "added_cations_1e14_per_cm2": {"Al": 1.81, "Sr": 5.44}, "method": "Learned potentials made this structure. NEP89 quenched the two films, and PET-MAD relaxed them, and then, with every mass set to 25 u, melted the middle of the stack at 5000 K, held it at 3200 K for 4.5 ps, cooled it to 1400 K in 9 ps and then to 100 K, and relaxed it. r²SCAN at 500 eV (PAW, Γ point, dipole correction) then relaxed it for up to 12 steps, towards 0.12 eV/Å. Atoms tagged 0 stayed where the potentials put them, and those tagged 2 moved as one body. The undoped stacks' and crystalline oxides' values were calculated beforehand in the DFT code, with the same PAW files. A threshold shift is the vacuum step of a blank, which is the same stack with a layer of HfO₂, less this stack's.", "check_against_measurements": "This method missed its check: for six elements, differences between mean shifts were 0.32 V off, where 0.25 was allowed and predicting no change gives 0.44. That supports a large change's direction, and not its size. The other quantities are unchecked. Measured with Al alone, in other stacks: +40 mV for each 10¹⁴/cm² (Suarez-Segovia et al., IEEE Electron Device Letters), and +0.12 V for 0.56 nm of its oxide (Zheng et al., IEEE Transactions on Electron Devices, 2022). Measured with Sr alone, in other stacks: the most negative of five caps of unknown dose (Kirsch et al., Applied Physics Letters, 2008), whose shifts were 0.25 to 0.6 V in size (Sivasubramani et al., VLSI Symposium 2007).", "limits": "There is no silicon channel, gate metal or fixed charge, and the layer was put at the interface by hand. The potentials have no explicit long-range electrostatics. PET-MAD's energies favour large dipoles more than r²SCAN's do, so it probably exaggerates differences between layers. The slab's free faces can set its gap. The melt's height is fixed by an assumed volume for each oxide, which the added thickness mostly repeats.", "note": "This is one small glass. Its step scatters from glass to glass by 0.6 to 1.2 V, depending on the layer, so only the mean of many is a prediction. A state's shares are as the DFT code divides it among the atoms, and another division would give other shares.", "zero_of_the_shifts": "The blank only adds HfO₂ to HfO₂, which should shift nothing, yet its vacuum step lies 0.26 ± 0.05 V from that of the stack with no layer, for an unknown cause. So the zero of these shifts is unsure by about that much, and those from the blank were mostly more negative than the measured ones.", "threshold_shift_of_all_cells_V": {"mean": -0.864, "standard_error": 0.083, "cells": 128, "mean_from_the_stack_with_no_layer": -0.599}, "r2SCAN": {"vacuum_step_hafnia_less_silica_eV": -1.396, "slab_gap_eV": 3.57, "highest_filled_state_shares": {"Si": 0.05, "O": 0.94, "Hf": 0.0, "Sr": 0.01, "Al": 0.0}, "lowest_empty_state_shares": {"Si": 0.0, "O": 0.44, "Hf": 0.55, "Sr": 0.0, "Al": 0.0}, "threshold_shift_V": -0.144, "largest_force_left_eV_per_angstrom": 0.075, "dopants": {"Al": {"effective_coordination_number": 3.9, "oxygen_bond_angstrom": 1.761, "share_of_its_oxygens_on_Si": 0.62, "share_of_its_oxygens_on_Hf": 0.25}, "Sr": {"effective_coordination_number": 5.41, "oxygen_bond_angstrom": 2.521, "share_of_its_oxygens_on_Si": 0.71, "share_of_its_oxygens_on_Hf": 0.36}}, "Si_O_Si_bridges": 40, "oxygens_on_one_Si": 16, "O_O_bonds": 0}, "structure_from_the_learned_potentials": {"cell_angstrom": [10.5, 10.5, 29.0], "elements": "Si O Si O O O O Si Si Si O Si Si O O O O O Si O O O Si Si O O Si O O Si Si O Si O O O O O Si O O Si O O O O O Si Si O O O O Si Si O O O O O O Si Si O O O O Si O Si O O O Hf Hf O Hf Hf O Hf Hf O O O O O O O O O Hf Hf Hf O O O O O O O Hf Hf Hf Hf O O O O Hf O O O Hf O O Hf O O O O O Hf O O O O O Hf O O O O Hf O Hf Hf Hf Hf O O O O O Hf Sr O O O O O Sr Al Sr Sr Sr O O O Al O Sr", "tags": "11111001000011011001110101010110000100111000010100101100000111001011101122211121121121111122211112121112121211111212221211212212111211111211122111111111111111111", "positions_angstrom": [[6.518, 6.739, 9.787], [9.197, 9.709, 12.102], [1.525, 4.239, 10.522], [4.27, 9.578, 11.002], [7.322, 0.504, 9.801], [4.228, 0.771, 5.984], [3.615, 0.023, 8.338], [10.234, 6.547, 10.1], [8.544, 1.323, 6.1], [1.654, 8.799, 6.604], [7.317, 7.693, 6.081], [6.32, 3.353, 6.136], [6.325, 4.285, 11.703], [6.748, 3.15, 10.52], [10.498, 6.438, 8.525], [6.718, 5.633, 10.944], [8.773, 7.001, 10.602], [3.289, 8.769, 6.435], [4.272, 9.977, 6.953], [6.494, 8.206, 10.496], [9.328, 1.849, 11.965], [1.371, 5.643, 13.539], [1.027, 1.058, 5.815], [5.739, 2.743, 9.251], [3.034, 5.487, 8.001], [4.879, 1.53, 9.916], [7.544, 6.204, 6.724], [7.366, 4.104, 13.05], [8.376, 9.32, 7.964], [3.789, 0.599, 10.648], [7.16, 3.986, 14.727], [3.107, 3.1, 7.11], [0.102, 6.146, 6.945], [7.594, 2.522, 5.551], [7.888, 10.376, 5.684], [5.863, 3.089, 15.111], [9.104, 5.886, 6.416], [1.35, 9.315, 8.146], [1.997, 1.728, 12.527], [9.957, 0.232, 9.816], [0.146, 5.073, 10.778], [2.081, 4.222, 7.645], [1.308, 1.248, 7.421], [0.946, 4.78, 6.638], [2.177, 1.953, 5.037], [1.597, 3.123, 11.691], [8.712, 1.345, 7.744], [5.521, 8.675, 11.742], [7.343, 9.203, 6.684], [6.665, 4.953, 6.143], [1.948, 2.144, 14.078], [1.139, 9.95, 5.557], [6.26, 9.522, 12.879], [3.926, 5.384, 9.342], [8.544, 0.18, 8.868], [5.803, 9.532, 7.076], [6.145, 2.661, 7.614], [0.892, 7.412, 6.296], [7.179, 6.339, 8.302], [4.886, 4.1, 12.288], [1.47, 3.633, 9.037], [9.989, 0.479, 11.463], [2.012, 0.276, 8.532], [4.918, 3.121, 5.299], [2.781, 5.314, 10.574], [10.025, 1.533, 5.455], [2.242, 0.759, 10.049], [0.483, 6.736, 14.362], [4.722, 4.012, 9.279], [3.613, 2.255, 5.81], [4.868, 6.65, 9.464], [4.828, 7.449, 12.541], [2.024, 9.65, 22.114], [9.03, 7.979, 23.244], [0.291, 5.542, 21.636], [9.016, 9.835, 18.379], [9.04, 2.656, 21.027], [9.166, 2.521, 17.024], [9.039, 4.552, 22.142], [3.852, 5.483, 17.649], [5.542, 7.904, 19.493], [7.28, 6.734, 23.372], [3.765, 6.188, 15.729], [7.292, 1.071, 20.803], [5.528, 1.586, 22.819], [2.016, 9.817, 18.338], [7.279, 8.893, 19.908], [0.985, 0.477, 12.227], [1.99, 1.854, 19.126], [5.445, 1.819, 19.04], [3.771, 0.251, 22.651], [7.272, 0.25, 22.663], [5.527, 7.987, 23.238], [3.769, 8.873, 19.885], [3.788, 3.624, 20.616], [5.671, 4.34, 17.882], [3.794, 8.989, 15.706], [3.782, 9.173, 23.954], [5.557, 9.821, 18.38], [9.03, 1.582, 22.835], [0.261, 0.281, 18.93], [1.993, 2.778, 17.361], [3.8, 0.251, 18.906], [3.791, 5.545, 21.635], [3.817, 6.283, 19.624], [2.029, 1.586, 22.817], [7.227, 6.264, 19.674], [2.019, 7.08, 21.438], [7.258, 5.69, 17.646], [3.762, 1.051, 20.816], [9.12, 1.848, 19.024], [7.087, 5.419, 15.534], [2.033, 2.678, 21.069], [5.541, 4.559, 22.132], [8.828, 4.352, 17.873], [0.27, 0.248, 22.662], [5.521, 7.079, 21.432], [3.78, 6.732, 23.375], [0.295, 8.891, 19.893], [0.276, 9.168, 23.963], [3.511, 1.278, 12.127], [7.278, 0.337, 18.89], [7.27, 9.172, 23.963], [2.156, 7.12, 17.568], [2.04, 4.556, 22.133], [0.281, 6.728, 23.381], [7.289, 3.611, 20.618], [7.295, 5.543, 21.634], [0.282, 3.638, 20.618], [3.642, 1.279, 17.067], [9.728, 7.204, 13.441], [5.529, 9.652, 22.102], [5.358, 2.509, 17.04], [0.273, 6.311, 19.603], [0.125, 5.494, 17.633], [9.025, 7.927, 19.509], [5.534, 2.658, 21.017], [2.026, 7.982, 23.243], [0.37, 1.222, 17.027], [8.522, 3.186, 15.159], [0.262, 1.069, 20.84], [9.033, 7.076, 21.436], [9.024, 9.646, 22.117], [2.033, 7.897, 19.469], [2.039, 0.007, 15.419], [0.031, 6.169, 15.792], [2.007, 4.601, 18.258], [5.599, 6.977, 17.675], [1.515, 7.993, 14.703], [3.624, 3.685, 16.568], [5.734, 7.911, 14.814], [2.784, 7.63, 15.937], [9.977, 3.838, 13.141], [3.476, 4.258, 14.124], [7.032, 1.098, 12.028], [7.26, 1.562, 17.13], [8.916, 6.949, 17.761], [0.366, 3.674, 16.602], [9.486, 8.032, 11.913], [0.542, 7.695, 10.933], [2.566, 7.442, 12.117]]}, "structure_after_r2SCAN": {"cell_angstrom": [10.5, 10.5, 29.0], "elements": "Si O Si O O O O Si Si Si O Si Si O O O O O Si O O O Si Si O O Si O O Si Si O Si O O O O O Si O O Si O O O O O Si Si O O O O Si Si O O O O O O Si Si O O O O Si O Si O O O Hf Hf O Hf Hf O Hf Hf O O O O O O O O O Hf Hf Hf O O O O O O O Hf Hf Hf Hf O O O O Hf O O O Hf O O Hf O O O O O Hf O O O O O Hf O O O O Hf O Hf Hf Hf Hf O O O O O Hf Sr O O O O O Sr Al Sr Sr Sr O O O Al O Sr", "tags": "11111001000011011001110101010110000100111000010100101100000111001011101122211121121121111122211112121112121211111212221211212212111211111211122111111111111111111", "positions_angstrom": [[6.522, 6.833, 9.74], [9.157, 9.828, 12.091], [1.458, 4.339, 10.491], [4.209, 9.668, 10.99], [7.356, 0.491, 9.841], [4.228, 0.771, 5.984], [3.615, 0.023, 8.338], [10.147, 6.602, 10.061], [8.544, 1.323, 6.1], [1.654, 8.799, 6.604], [7.317, 7.693, 6.081], [6.32, 3.353, 6.136], [6.341, 4.321, 11.48], [6.821, 3.212, 10.328], [10.498, 6.438, 8.525], [6.729, 5.731, 10.885], [8.671, 7.129, 10.434], [3.289, 8.769, 6.435], [4.272, 9.977, 6.953], [6.445, 8.318, 10.405], [9.373, 1.952, 11.855], [1.29, 5.763, 13.171], [1.027, 1.058, 5.815], [5.71, 2.788, 9.198], [3.034, 5.487, 8.001], [4.878, 1.591, 9.927], [7.544, 6.204, 6.724], [7.366, 4.083, 12.771], [8.376, 9.32, 7.964], [3.763, 0.697, 10.654], [7.001, 3.945, 14.378], [3.107, 3.1, 7.11], [0.102, 6.146, 6.945], [7.594, 2.522, 5.551], [7.888, 10.376, 5.684], [5.69, 3.048, 14.674], [9.104, 5.886, 6.416], [1.35, 9.315, 8.146], [1.926, 1.823, 12.486], [9.982, 0.227, 9.78], [0.054, 5.13, 10.732], [2.081, 4.222, 7.645], [1.308, 1.248, 7.421], [0.946, 4.78, 6.638], [2.177, 1.953, 5.037], [1.568, 3.215, 11.658], [8.712, 1.345, 7.744], [5.497, 8.771, 11.667], [7.343, 9.203, 6.684], [6.665, 4.953, 6.143], [1.802, 2.262, 14.031], [1.139, 9.95, 5.557], [6.242, 9.623, 12.791], [3.918, 5.426, 9.339], [8.544, 0.18, 8.868], [5.803, 9.532, 7.076], [6.145, 2.661, 7.614], [0.892, 7.412, 6.296], [7.179, 6.339, 8.302], [4.892, 4.094, 12.006], [1.446, 3.663, 9.036], [9.98, 0.549, 11.406], [2.012, 0.276, 8.532], [4.918, 3.121, 5.299], [2.739, 5.389, 10.547], [10.025, 1.533, 5.455], [2.228, 0.822, 10.03], [0.34, 6.782, 14.005], [4.704, 4.053, 9.232], [3.613, 2.255, 5.81], [4.855, 6.699, 9.438], [4.799, 7.528, 12.425], [1.8, 9.6, 21.614], [8.806, 7.929, 22.744], [0.067, 5.492, 21.135], [8.791, 9.769, 17.898], [8.815, 2.613, 20.548], [8.948, 2.423, 16.619], [8.816, 4.503, 21.641], [3.656, 5.425, 17.191], [5.318, 7.872, 19.011], [7.057, 6.684, 22.872], [3.613, 6.208, 15.314], [7.055, 1.031, 20.318], [5.305, 1.536, 22.318], [1.785, 9.764, 17.838], [7.057, 8.852, 19.434], [0.971, 0.519, 12.209], [1.766, 1.828, 18.568], [5.217, 1.754, 18.562], [3.548, 0.201, 22.151], [7.049, 0.2, 22.162], [5.304, 7.937, 22.737], [3.543, 8.838, 19.394], [3.564, 3.58, 20.109], [5.481, 4.274, 17.442], [3.601, 9.01, 15.354], [3.559, 9.123, 23.454], [5.336, 9.762, 17.889], [8.807, 1.533, 22.334], [0.046, 0.225, 18.447], [1.793, 2.725, 16.758], [3.57, 0.207, 18.394], [3.567, 5.495, 21.134], [3.612, 6.232, 19.142], [1.806, 1.537, 22.316], [7.022, 6.238, 19.21], [1.796, 7.03, 20.937], [7.064, 5.608, 17.239], [3.512, 1.003, 20.312], [8.889, 1.758, 18.587], [6.928, 5.368, 15.16], [1.808, 2.62, 20.544], [5.317, 4.509, 21.631], [8.614, 4.267, 17.468], [0.046, 0.199, 22.161], [5.298, 7.029, 20.931], [3.557, 6.682, 22.874], [0.072, 8.852, 19.419], [0.052, 9.119, 23.462], [3.452, 1.381, 12.13], [7.051, 0.271, 18.418], [7.046, 9.122, 23.462], [1.978, 7.073, 17.126], [1.816, 4.507, 21.632], [0.057, 6.678, 22.881], [7.065, 3.567, 20.12], [7.072, 5.493, 21.134], [0.052, 3.593, 20.107], [3.452, 1.228, 16.566], [9.505, 7.221, 13.214], [5.306, 9.602, 21.602], [5.149, 2.449, 16.575], [0.072, 6.262, 19.124], [-0.095, 5.393, 17.197], [8.806, 7.889, 19.015], [5.308, 2.611, 20.526], [1.803, 7.932, 22.742], [0.11, 1.132, 16.542], [8.308, 3.08, 14.813], [0.076, 1.029, 20.346], [8.81, 7.026, 20.936], [8.8, 9.596, 21.616], [1.809, 7.861, 18.992], [1.755, -0.076, 15.017], [-0.093, 6.08, 15.376], [1.796, 4.526, 17.718], [5.424, 6.935, 17.211], [1.328, 8.048, 14.369], [3.466, 3.665, 16.096], [5.64, 8.004, 14.691], [2.627, 7.633, 15.553], [9.952, 3.916, 13.121], [3.396, 4.375, 13.708], [7.056, 1.222, 12.029], [7.04, 1.467, 16.67], [8.716, 6.881, 17.288], [0.107, 3.598, 16.12], [9.339, 8.158, 11.758], [0.425, 7.782, 10.871], [2.548, 7.668, 11.889]]}, "run_times": ["melt and quench of 2 cells with the learned potential PET-MAD, 64 runs (161 atoms): 2,512 to 5,317 s each on 4 vCPUs (AMD EPYC, Intel Xeon).", "r²SCAN relaxation, 128 runs (161 atoms): 124 to 1,238 s each on 16 vCPUs (AMD EPYC, Intel Xeon).", "HSE06 single point, 4 runs (161 atoms): 548 to 778 s each on 16 vCPUs (AMD EPYC, Intel Xeon)."]}